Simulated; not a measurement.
{"formula": "AgCuF5", "space_group": "Cmcm", "property": "magnetic moments under pressure", "method": {"name": "r²SCAN+rVV10, from cells of slightly less and more volume with the shape and atoms relaxed, at 0 K", "program": "dft", "known_error": "In our tests of r²SCAN on three strongly magnetic metals, the net moment's fall with pressure was within 12% of the measured one in two of them, but three times too small in YFe₂, and in 29 crystals whose d ln m/d ln V was 1 or more, another meta-GGA found no magnetic order in half, and typically differed by a factor of two in the rest."}, "notes": ["Its molecules, chains or layers are only weakly bound to one another, so the modulus, and any slope per GPa, is rough.", "The remaining notes are on the crystal's structure and ground state.", "Without a U, r²SCAN+rVV10 can turn an insulating oxide or halide with moments into a metal.", "r²SCAN+rVV10 can give a metal moments that are too large, or that the real one lacks, and can choose the wrong order."], "caution": "Some of these results are doubtful; see the notes after them.", "values": {"log_moment_slope_with_log_volume": 0.15, "hydrostatic_bulk_modulus_GPa": 38.7}, "structure": {"cell": {"a": 5.617, "b": 10.146, "c": 7.109}, "sites": [["Ag", "4c", 0, 0.366, 0.25], ["Cu", "4a", 0, 0, 0], ["F", "4c", 0, 0.07, 0.25], ["F", "16h", 0.2389, 0.1245, 0.5523]], "relaxed_in": "r²SCAN+rVV10", "starting_structure": "a calculated one from the Alexandria database"}, "ground_state": {"method": "r²SCAN+rVV10", "program": "dft", "energy_above_hull_meV_per_atom": 55, "magnetic_order": "ferrimagnetic"}, "notes_on_the_results": {"notes": ["With 2% less and more volume (steps of 0.02 in ln V), and the shape and atoms relaxed, in the same magnetic order, the pressure changes by +0.88 and −0.67 GPa, which is a bulk modulus of 38.7 GPa. Each 1% of volume changes a by 0.08%, b by 0.76% and c by 0.17%.", "The integral of the spin density's size, which is 0.34 μB per atom, changes by −0.29% when squeezed and by +0.29% when stretched, so d ln m/d ln V is 0.15. The net moment doesn't change.", "Its elastic constants didn't settle whether the structure is mechanically stable, and these results are for it with its symmetry kept.", "The remaining notes are on the crystal's structure and ground state.", "Another structure of this formula, one built by analogy with a form of CuAuF₅, in space group P-1, lies 53 meV per atom below the crystal."]}, "run_times": {"this_property": ["r²SCAN+rVV10 relaxation in a fixed cell, 6 runs (14 atoms, 480 k-points, spin-polarised): from 26 s (1 step) to 49 s (4 steps) on 16 vCPUs (AMD EPYC), summing to 3.6 min."]}}